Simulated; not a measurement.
{"formula": "SrCaSiO4", "space_group": "P2_1/m", "property": "band gap under pressure", "method": {"name": "r²SCAN, from cells of slightly less and more volume with the shape and atoms relaxed, at 0 K", "program": "dft", "known_error": "In our tests of r²SCAN on nine mostly stiff crystals without moments, the gap's dE/d ln V was on average 1.0 eV from the measured one and its dE/dP 7 meV per GPa, though a soft crystal's error per GPa can be many times that."}, "notes": ["The remaining notes are on the crystal's structure and ground state.", "The gap in r²SCAN is typically 20 to 30% too narrow, by our tests."], "structure": {"cell": {"a": 5.452, "b": 5.612, "c": 6.728, "beta": 108.6}, "sites": [["Sr", "2e", 0.2064, 0.25, 0.4281], ["Ca", "2e", 0.3057, 0.25, 0.9668], ["Si", "2e", 0.746, 0.25, 0.8111], ["O", "2e", 0.9177, 0.25, 0.0575], ["O", "2e", 0.9356, 0.25, 0.6655], ["O", "4f", 0.4523, 0.522, 0.2397]], "relaxed_in": "r²SCAN", "starting_structure": "a calculated one from the Alexandria database"}, "values": {"gap_slope_with_pressure_meV_per_GPa": 94.7, "gap_slope_with_log_volume_eV": -6.7, "least_direct_gap_slope_with_log_volume_eV": -6.7, "hydrostatic_bulk_modulus_GPa": 70.7}, "ground_state": {"method": "r²SCAN", "program": "dft", "energy_above_hull_meV_per_atom": 48, "band_gap_eV": 5.36, "magnetic_order": "none"}, "notes_on_the_results": {"notes": ["With 2% less and more volume (steps of 0.02 in ln V), and the shape and atoms relaxed, the pressure changes by +1.47 and −1.36 GPa, which is a bulk modulus of 70.7 GPa. Each 1% of volume changes a by 0.34%, b by 0.50% and c by 0.11%, and the angles too.", "The r²SCAN gap changes by +135 meV when squeezed and by −133 meV when stretched, so dE/d ln V is −6.70 eV and dE/dP is 94.7 meV per GPa.", "The gap stays direct, so the least direct gap has nearly the same slope.", "The remaining notes are on the crystal's structure and ground state.", "Another structure of this formula, one from the Materials Project in space group Pna2_1, lies 44 meV per atom below the crystal."]}, "run_times": {"this_property": ["r²SCAN relaxation in a fixed cell, 7 runs (14 atoms, 192 k-points): from 10 s (2 steps) to 19 s (5 steps) on 16 vCPUs (AMD EPYC), summing to 1.7 min.", "r²SCAN single point with band energies, 3 runs (14 atoms, 48 k-points, bands at 55 k-points): 17 to 19 s each on 4 vCPUs (AMD EPYC), summing to 53 s.", "Together these used 31 vCPU-minutes."]}}